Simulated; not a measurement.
{"material": "amorphous SiO₂/largely crystalline HfO₂ with an oxide layer of 50% Ce and 50% Dy", "family": "dipole layers between amorphous silica and largely crystalline hafnia", "design": {"dopant": "Ce", "codopant": "Dy", "share": 50}, "added_cations_1e14_per_cm2": {"Ce": 3.63, "Dy": 3.63}, "method": "Learned potentials made this structure. NEP89 quenched the two films, and PET-MAD relaxed them, and then, with every mass set to 25 u, melted the middle of the stack at 5000 K, held it at 3200 K for 4.5 ps, cooled it to 1400 K in 9 ps and then to 100 K, and relaxed it. r²SCAN in our DFT code at 500 eV (PAW, Γ point, dipole correction) then relaxed it for up to 12 steps, towards 0.12 eV/Å. Atoms tagged 0 stayed where the potentials put them, and those tagged 2 moved as one body. The undoped stacks' and crystalline oxides' values were calculated beforehand in our DFT code, with the same PAW files. A threshold shift is the vacuum step of a blank, which is the same stack with a layer of HfO₂, less this stack's. The learned potential is poor for open 4f shells, so it melted Y in place of Dy, and only the DFT relaxation tells the two apart. There Dy is trivalent, with its 4f electrons held in the core, so their levels are left out of the gap.", "check_against_measurements": "This method missed its check: for six elements, differences between mean shifts were 0.32 V off, where 0.25 was allowed and predicting no change gives 0.44. That supports a large change's direction, and not its size. The other quantities are unchecked. No measured shift was compared for Ce. Measured with Dy alone, in other stacks: about −0.25 V from a 1 nm cap, of which an unknown share reached the interface (Van Elshocht et al., Journal of Vacuum Science and Technology B 27, 209, 2009).", "limits": "There is no silicon channel, gate metal or fixed charge, and the layer was put at the interface by hand. The potentials have no explicit long-range electrostatics. PET-MAD's energies favour large dipoles more than r²SCAN's do, so it probably exaggerates differences between layers. The slab's free faces can set its gap. The melt's height is fixed by an assumed volume for each oxide, which the added thickness mostly repeats.", "note": "This is one small glass. Its step scatters from glass to glass by 0.6 to 1.2 V, depending on the layer, so only the mean of many is a prediction. A state's shares are as our DFT code divides it among the atoms, and another division would give other shares.", "caution": "Some of these results are doubtful; see the notes after them.", "zero_of_the_shifts": "The blank only adds HfO₂ to HfO₂, which should shift nothing, yet its vacuum step lies 0.26 ± 0.05 V from that of the stack with no layer, for an unknown cause. So the zero of these shifts is unsure by about that much, and those from the blank were mostly more negative than the measured ones.", "threshold_shift_of_all_cells_V": {"mean": -0.493, "standard_error": 0.064, "cells": 121, "mean_from_the_stack_with_no_layer": -0.224}, "r2SCAN": {"vacuum_step_hafnia_less_silica_eV": -0.66, "slab_gap_eV": 0.808, "highest_filled_state_shares": {"Si": 0.0, "O": 0.93, "Hf": 0.06, "Ce": 0.0, "Dy": 0.0}, "lowest_empty_state_shares": {"Si": 0.0, "O": 0.04, "Hf": 0.0, "Ce": 0.96, "Dy": 0.0}, "threshold_shift_V": -0.759, "largest_force_left_eV_per_angstrom": 0.516, "dopants": {"Ce": {"effective_coordination_number": 4.99, "oxygen_bond_angstrom": 2.261, "share_of_its_oxygens_on_Si": 0.35, "share_of_its_oxygens_on_Hf": 0.53}, "Dy": {"effective_coordination_number": 5.66, "oxygen_bond_angstrom": 2.259, "share_of_its_oxygens_on_Si": 0.19, "share_of_its_oxygens_on_Hf": 0.57}}, "Si_O_Si_bridges": 43, "oxygens_on_one_Si": 10, "O_O_bonds": 0}, "structure_from_the_learned_potentials": {"cell_angstrom": [10.5, 10.5, 30.0], "elements": "Si O O Si Si Si Si O O Si Si O Si O O O O O O Si O O Si O O O O Si O Si O Si O O O O O O Si O O O Si O Si O Si Si O Si O Si Si O O Si O O O O O O O Si O Si O O O O O O O O O Hf Hf Hf O O O Hf O Hf O Hf O Hf Hf Hf O O O Hf O O Hf Hf O O Hf Hf O O O Hf O O Hf O O Hf O O O O O Hf Hf O O Hf O O Hf O O Hf Hf O O O O O O O O O O O Hf O O O O Ce Ce O O O Ce O O O Dy O Dy O O O O O Ce Dy O Dy", "tags": "0001100000110101011101100110010111110111010011111000110111100100101010101212122222122221221121121121212111221112112121221122122221112112112111221111111111111111111111", "positions_angstrom": [[0.76, 0.581, 6.166], [4.452, 4.374, 8.332], [8.65, 3.185, 7.055], [6.557, 3.931, 11.936], [9.363, 4.242, 10.853], [4.683, 7.5, 6.865], [5.706, 1.906, 6.258], [0.191, 9.733, 6.873], [2.17, 0.05, 5.513], [8.631, 1.666, 6.466], [6.039, 6.811, 10.733], [6.287, 8.252, 11.487], [9.533, 9.768, 8.015], [2.079, 4.008, 13.366], [4.379, 6.017, 6.252], [0.302, 3.716, 11.419], [1.183, 1.844, 7.091], [3.528, 1.23, 12.62], [8.018, 3.449, 11.348], [6.345, 3.334, 15.028], [5.341, 3.475, 5.994], [5.788, 10.054, 9.452], [1.626, 4.538, 11.927], [3.704, 10.429, 7.768], [3.813, 7.754, 8.221], [5.793, 0.342, 11.893], [9.116, 5.691, 11.528], [9.352, 4.511, 7.659], [2.787, 3.875, 6.355], [9.31, 2.919, 15.809], [4.206, 8.718, 5.875], [1.482, 3.865, 14.87], [10.27, 10.028, 9.421], [5.464, 4.169, 16.083], [2.586, 3.169, 15.812], [6.228, 3.831, 13.493], [7.197, 1.58, 5.716], [8.094, 9.992, 10.88], [3.078, 4.528, 9.369], [9.762, 7.442, 13.445], [8.646, 0.603, 7.708], [4.466, 6.725, 10.457], [1.56, 3.396, 7.302], [2.054, 3.38, 8.848], [3.198, 7.344, 9.625], [1.139, 6.136, 12.076], [10.126, 6.849, 11.995], [4.697, 1.538, 11.574], [2.492, 8.559, 10.332], [7.62, 7.162, 8.014], [9.89, 1.242, 5.473], [4.726, 0.668, 8.798], [6.508, 9.772, 10.894], [2.958, 4.294, 10.994], [8.622, 8.436, 8.011], [9.676, 9.627, 10.888], [7.057, 6.793, 9.479], [3.926, 1.205, 10.114], [6.349, 5.509, 11.622], [9.582, 4.357, 9.255], [0.354, 4.46, 7.024], [9.941, 8.017, 10.908], [4.675, 0.869, 5.539], [4.265, 4.461, 6.708], [0.054, 10.398, 11.951], [3.661, 10.243, 6.143], [2.359, 5.986, 9.228], [8.454, 5.859, 7.43], [2.474, 8.018, 20.119], [5.608, 1.663, 7.875], [6.102, 9.387, 18.155], [6.298, 7.531, 7.127], [5.098, 5.151, 20.953], [6.674, 1.568, 24.525], [9.543, 6.581, 18.87], [5.236, 1.567, 22.999], [5.588, 5.676, 17.512], [10.491, 5.062, 22.995], [6.348, 10.316, 22.712], [9.119, 5.061, 24.463], [3.822, 6.822, 22.52], [10.486, 1.566, 22.996], [0.06, 3.052, 14.758], [5.233, 8.568, 23.005], [3.82, 10.32, 22.517], [7.821, 10.315, 24.097], [9.08, 3.307, 22.512], [4.175, 6.864, 20.366], [7.824, 6.814, 24.097], [7.824, 3.312, 24.095], [2.47, 2.571, 19.301], [3.532, 10.391, 19.309], [3.862, 8.572, 24.477], [1.048, 6.457, 19.785], [8.855, 2.332, 19.088], [9.074, 6.817, 22.513], [8.952, 9.983, 20.369], [5.469, 10.342, 19.817], [1.422, 8.567, 24.524], [10.256, 5.351, 20.945], [2.571, 6.817, 24.102], [7.05, 2.603, 19.757], [6.357, 3.315, 22.704], [7.993, 8.267, 20.29], [0.806, 1.623, 17.388], [3.785, 3.61, 20.396], [1.107, 3.314, 22.704], [6.68, 5.063, 24.525], [0.299, 2.751, 18.898], [5.871, 1.781, 15.171], [1.115, 9.758, 18.459], [2.573, 3.314, 24.098], [4.826, 3.876, 18.662], [0.295, 1.068, 20.539], [1.1, 6.816, 22.711], [5.174, 8.59, 20.853], [1.098, 10.318, 22.711], [8.371, 6.134, 20.498], [2.569, 10.318, 24.101], [9.114, 8.567, 24.467], [8.944, 1.371, 16.115], [1.716, 10.049, 20.287], [3.864, 1.567, 24.473], [3.829, 3.313, 22.516], [0.003, 5.725, 17.1], [6.349, 6.818, 22.714], [1.427, 5.064, 24.524], [10.485, 8.567, 22.997], [5.24, 5.064, 23.0], [9.73, 3.802, 17.091], [8.346, 9.342, 16.036], [0.128, 8.734, 20.869], [9.07, 10.317, 22.51], [7.601, 4.339, 20.47], [5.11, 1.877, 20.76], [6.674, 8.566, 24.527], [7.94, 3.581, 15.258], [5.985, 1.534, 18.212], [1.422, 1.57, 24.526], [7.311, 0.666, 20.445], [10.274, 10.462, 16.966], [2.658, 5.379, 20.406], [3.868, 5.066, 24.469], [9.114, 1.561, 24.47], [0.826, 9.364, 15.702], [6.806, 0.269, 16.552], [3.721, 2.222, 17.35], [6.526, 6.902, 16.285], [2.507, 9.136, 13.216], [9.232, 6.895, 16.172], [4.18, 10.001, 14.4], [5.462, 2.921, 11.269], [1.154, 5.392, 15.382], [4.218, 6.885, 18.316], [7.802, 7.733, 14.728], [3.287, 8.126, 15.504], [7.944, 7.906, 17.918], [8.943, 9.963, 18.378], [3.867, 0.195, 16.456], [6.073, 9.327, 14.658], [6.88, 6.204, 18.881], [0.88, 4.675, 18.684], [1.423, 7.746, 14.603], [2.964, 8.696, 17.645], [1.39, 7.056, 17.751], [2.107, 10.316, 11.455]]}, "structure_after_r2SCAN": {"cell_angstrom": [10.5, 10.5, 30.0], "elements": "Si O O Si Si Si Si O O Si Si O Si O O O O O O Si O O Si O O O O Si O Si O Si O O O O O O Si O O O Si O Si O Si Si O Si O Si Si O O Si O O O O O O O Si O Si O O O O O O O O O Hf Hf Hf O O O Hf O Hf O Hf O Hf Hf Hf O O O Hf O O Hf Hf O O Hf Hf O O O Hf O O Hf O O Hf O O O O O Hf Hf O O Hf O O Hf O O Hf Hf O O O O O O O O O O O Hf O O O O Ce Ce O O O Ce O O O Dy O Dy O O O O O Ce Dy O Dy", "tags": "0001100000110101011101100110010111110111010011111000110111100100101010101212122222122221221121121121212111221112112121221122122221112112112111221111111111111111111111", "positions_angstrom": [[0.76, 0.581, 6.166], [4.452, 4.374, 8.332], [8.65, 3.185, 7.055], [6.731, 3.96, 12.011], [9.518, 4.275, 10.878], [4.683, 7.5, 6.865], [5.706, 1.906, 6.258], [0.191, 9.733, 6.873], [2.17, 0.05, 5.513], [8.631, 1.666, 6.466], [6.092, 6.792, 10.744], [6.286, 8.254, 11.46], [9.533, 9.768, 8.015], [2.395, 3.997, 13.343], [4.379, 6.017, 6.252], [0.465, 3.714, 11.423], [1.183, 1.844, 7.091], [3.736, 1.18, 12.726], [8.181, 3.49, 11.404], [6.904, 3.357, 15.055], [5.341, 3.475, 5.994], [5.833, 10.062, 9.435], [1.828, 4.491, 11.931], [3.704, 10.429, 7.768], [3.813, 7.754, 8.221], [5.954, 0.331, 11.889], [9.354, 5.715, 11.613], [9.352, 4.511, 7.659], [2.787, 3.875, 6.355], [9.86, 3.004, 15.909], [4.206, 8.718, 5.875], [2.134, 3.845, 14.942], [10.302, 10.01, 9.399], [6.276, 4.232, 16.272], [3.375, 3.145, 15.718], [6.517, 3.953, 13.597], [7.197, 1.58, 5.716], [8.197, 9.885, 10.88], [3.105, 4.513, 9.356], [10.241, 7.455, 13.505], [8.646, 0.603, 7.708], [4.533, 6.656, 10.43], [1.56, 3.396, 7.302], [2.054, 3.38, 8.848], [3.258, 7.321, 9.65], [1.411, 6.093, 12.028], [10.436, 6.844, 12.025], [4.841, 1.526, 11.626], [2.622, 8.551, 10.407], [7.62, 7.162, 8.014], [9.89, 1.242, 5.473], [4.726, 0.668, 8.798], [6.596, 9.746, 10.856], [3.114, 4.218, 10.955], [8.622, 8.436, 8.011], [9.807, 9.598, 10.887], [7.101, 6.794, 9.486], [4.034, 1.229, 10.168], [6.462, 5.508, 11.63], [9.582, 4.357, 9.255], [0.354, 4.46, 7.024], [10.144, 8.006, 10.952], [4.675, 0.869, 5.539], [4.265, 4.461, 6.708], [0.182, 10.38, 11.955], [3.661, 10.243, 6.143], [2.388, 5.977, 9.261], [8.454, 5.859, 7.43], [3.441, 8.049, 20.178], [5.608, 1.663, 7.875], [7.02, 9.408, 18.277], [6.298, 7.531, 7.127], [6.098, 5.246, 21.103], [7.731, 1.644, 24.671], [10.456, 6.638, 18.985], [6.293, 1.643, 23.145], [6.608, 5.685, 17.756], [11.549, 5.138, 23.141], [7.406, 10.392, 22.858], [10.176, 5.137, 24.609], [4.88, 6.898, 22.666], [11.543, 1.642, 23.142], [0.736, 2.996, 15.029], [6.291, 8.644, 23.151], [4.878, 10.396, 22.663], [8.879, 10.391, 24.243], [10.138, 3.382, 22.658], [5.167, 6.946, 20.522], [8.881, 6.89, 24.243], [8.882, 3.387, 24.241], [3.61, 2.733, 19.273], [4.495, 10.421, 19.509], [4.92, 8.648, 24.623], [2.046, 6.466, 19.836], [9.874, 2.49, 19.2], [10.132, 6.892, 22.659], [9.855, 9.98, 20.581], [6.425, 10.413, 19.942], [2.479, 8.643, 24.67], [11.279, 5.408, 21.051], [3.629, 6.892, 24.248], [7.999, 2.708, 19.789], [7.414, 3.391, 22.85], [8.924, 8.314, 20.495], [1.637, 1.855, 17.596], [4.901, 3.67, 20.526], [2.165, 3.39, 22.85], [7.737, 5.138, 24.671], [1.305, 2.786, 19.246], [6.276, 1.87, 15.313], [2.114, 9.924, 18.553], [3.63, 3.39, 24.244], [6.134, 3.894, 18.893], [1.431, 1.244, 20.757], [2.158, 6.892, 22.857], [6.168, 8.657, 20.986], [2.156, 10.393, 22.857], [9.35, 6.175, 20.665], [3.626, 10.394, 24.247], [10.172, 8.642, 24.614], [9.618, 1.493, 16.464], [2.686, 10.094, 20.412], [4.922, 1.643, 24.619], [4.887, 3.389, 22.662], [0.754, 5.737, 17.239], [7.406, 6.893, 22.86], [2.485, 5.14, 24.67], [11.543, 8.643, 23.143], [6.298, 5.14, 23.146], [9.961, 4.219, 16.974], [9.049, 9.442, 16.207], [1.115, 8.826, 20.998], [10.128, 10.393, 22.656], [8.591, 4.379, 20.623], [6.14, 1.955, 20.895], [7.732, 8.642, 24.673], [8.54, 3.313, 14.978], [6.812, 1.522, 18.275], [2.479, 1.646, 24.672], [8.295, 0.758, 20.477], [11.132, 10.69, 17.177], [3.666, 5.399, 20.425], [4.925, 5.141, 24.615], [10.172, 1.637, 24.616], [1.516, 9.687, 15.729], [7.456, 0.298, 16.563], [4.614, 2.337, 17.318], [7.61, 6.848, 16.491], [2.891, 9.044, 13.36], [10.396, 7.249, 16.182], [4.63, 9.932, 14.529], [5.62, 2.918, 11.428], [1.866, 5.362, 15.519], [5.203, 6.894, 18.438], [8.491, 7.894, 14.882], [3.888, 8.24, 15.619], [8.87, 8.036, 18.093], [9.988, 9.937, 18.602], [4.663, 0.209, 16.612], [6.684, 9.379, 14.8], [7.832, 6.338, 19.126], [1.711, 4.662, 18.691], [1.783, 7.82, 14.883], [3.882, 8.694, 17.818], [2.29, 7.083, 17.844], [2.287, 10.222, 11.679]]}, "notes_on_the_results": {"known_limit": "Where our DFT code holds a lanthanide's 4f shell in the core, it uses pslibrary's PAW files with an added f projector. That projector was set by agreement with VASP, so a repeat in VASP isn't wholly independent. "}, "run_times": ["melt and quench of 2 cells with the learned potential PET-MAD, 64 runs (166 atoms): 2,069 to 6,482 s each on 4 vCPUs (AMD EPYC, Intel Xeon).", "r²SCAN relaxation in our DFT code, 128 runs (166 atoms): 449 to 12,205 s each on 16 vCPUs (AMD EPYC, Intel Xeon).", "HSE06 single point in our DFT code, 3 runs (166 atoms): 586 to 864 s each on 16 vCPUs (AMD EPYC, Intel Xeon)."]}